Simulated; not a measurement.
{"material": "amorphous SiO₂/largely crystalline HfO₂ with an oxide layer of 75% P and 25% Nb", "family": "dipole layers between amorphous silica and largely crystalline hafnia", "design": {"dopant": "Nb", "codopant": "P", "share": 75}, "added_cations_1e14_per_cm2": {"Nb": 1.81, "P": 5.44}, "method": "Learned potentials made this structure. NEP89 quenched the two films, and PET-MAD relaxed them, and then, with every mass set to 25 u, melted the middle of the stack at 5000 K, held it at 3200 K for 4.5 ps, cooled it to 1400 K in 9 ps and then to 100 K, and relaxed it. r²SCAN at 500 eV (PAW, Γ point, dipole correction) then relaxed it for up to 12 steps, towards 0.12 eV/Å. Atoms tagged 0 stayed where the potentials put them, and those tagged 2 moved as one body. The undoped stacks' and crystalline oxides' values were calculated beforehand in the DFT code, with the same PAW files. A threshold shift is the vacuum step of a blank, which is the same stack with a layer of HfO₂, less this stack's. Each film's order is measured by the strongest Bragg peak of its outermost 12 cations, which is 1 in a perfect crystal. With only that many atoms, even a glass has a sizeable peak by chance. They are mostly atoms that are held during the melt, so either film can be less ordered nearer the layer. A cell counts only if a chain of bonds to oxygen joins the silica to the hafnia. By our own rule, a bond is within 1.25 times the sum of two covalent radii, or 3.1 Å for Ag, Cd, Hg, Tl, Pb, Bi and Po. This test wasn't applied to the blank's cells, or to those of the check against measurements. In trials with P alone, no chain of bonds joined the silica to the hafnia in 3 of 16 cells. The shift of such a cell is that of two separate faces with the oxide between them, and not of a bonded gate stack.", "check_against_measurements": "This method missed its check: for six elements, differences between mean shifts were 0.32 V off, where 0.25 was allowed and predicting no change gives 0.44. That supports a large change's direction, and not its size. The other quantities are unchecked. No measured shift was compared for Nb. No measured shift was compared for P.", "limits": "There is no silicon channel, gate metal or fixed charge, and the layer was put at the interface by hand. The potentials have no explicit long-range electrostatics. PET-MAD's energies favour large dipoles more than r²SCAN's do, so it probably exaggerates differences between layers. The slab's free faces can set its gap. The melt's height is fixed by an assumed volume for each oxide, which the added thickness mostly repeats.", "zero_of_the_shifts": "The blank only adds HfO₂ to HfO₂, which should shift nothing, yet its vacuum step lies 0.26 ± 0.05 V from that of the stack with no layer, for an unknown cause. So the zero of these shifts is unsure by about that much, and those from the blank were mostly more negative than the measured ones.", "threshold_shift_of_all_cells_V": {"mean": -0.595, "standard_error": 0.086, "cells": 114, "mean_from_the_stack_with_no_layer": -0.318}, "r2SCAN": {"vacuum_step_hafnia_less_silica_eV": -2.527, "slab_gap_eV": 2.945, "highest_filled_state_shares": {"Si": 0.0, "O": 0.94, "Hf": 0.01, "P": 0.05, "Nb": 0.0}, "lowest_empty_state_shares": {"Si": 0.0, "O": 0.4, "Hf": 0.58, "P": 0.0, "Nb": 0.01}, "threshold_shift_V": 1.001, "largest_force_left_eV_per_angstrom": 0.035, "dopants": {"Nb": {"effective_coordination_number": 4.69, "oxygen_bond_angstrom": 1.929, "share_of_its_oxygens_on_Si": 0.11, "share_of_its_oxygens_on_Hf": 0.56}, "P": {"effective_coordination_number": 3.81, "oxygen_bond_angstrom": 1.534, "share_of_its_oxygens_on_Si": 0.17, "share_of_its_oxygens_on_Hf": 0.57}}, "strongest_Bragg_peak_of_the_outermost": {"Hf": 1.0, "Si": 0.55}, "fewest_bonds_to_cut_to_part_the_films": 5, "Si_O_Si_bridges": 45, "oxygens_on_one_Si": 6, "O_O_bonds": 0}, "structure_from_the_learned_potentials": {"cell_angstrom": [10.5, 10.5, 30.0], "elements": "Si Si O O Si O Si O Si Si O O O O O O Si O O Si O O Si O O O O O Si O O O O Si O O Si Si O O Si O Si Si O O Si Si O O O O O O Si O O O O O O O Si O O Si O Si Si O O Si O O O Hf Hf O Hf Hf O Hf Hf O O O O O O Hf O O O O O O O O O Hf Hf O O O Hf Hf O O O Hf O O O O Hf O Hf O O Hf Hf O Hf Hf Hf Hf O O O O O Hf O Hf O O O O O Hf O O O Hf O P O O O Nb O O O P O O P O O O O O O O O P O O P O Nb P", "tags": "1010111100011110001000011011000000011001111000111010100111000110000100011122122211121221221112212221211211121222212111221211212111222211212111221111111111111111111111111111", "positions_angstrom": [[0.199, 4.992, 10.878], [3.743, 7.962, 6.062], [9.277, 7.392, 12.975], [6.683, 7.696, 7.957], [8.634, 5.884, 13.065], [1.343, 7.998, 9.281], [6.334, 8.443, 11.155], [2.7, 5.616, 9.048], [7.82, 4.75, 7.115], [2.595, 2.684, 7.392], [5.491, 1.182, 6.229], [0.658, 1.917, 12.952], [4.292, 5.522, 12.422], [2.681, 1.472, 14.577], [6.161, 9.636, 10.054], [7.615, 5.301, 8.634], [2.109, 6.927, 8.372], [10.08, 1.79, 8.228], [6.423, 7.006, 10.324], [6.416, 6.373, 8.842], [4.412, 10.348, 8.191], [3.906, 3.559, 7.711], [4.159, 0.345, 6.654], [7.62, 9.074, 11.953], [5.496, 7.908, 12.442], [9.396, 4.462, 6.952], [3.033, 3.165, 12.545], [4.349, 0.849, 10.699], [6.806, 7.455, 6.346], [1.114, 6.364, 7.24], [6.284, 1.548, 8.725], [2.072, 2.208, 8.828], [2.573, 7.153, 5.21], [4.028, 4.717, 8.832], [5.128, 5.672, 8.179], [0.156, 3.581, 10.091], [10.248, 7.711, 9.353], [6.64, 1.864, 7.16], [7.368, 5.939, 6.09], [1.737, 5.134, 11.474], [0.623, 0.592, 12.015], [9.582, 4.999, 12.069], [9.177, 8.741, 12.072], [9.496, 8.738, 6.418], [3.752, 9.564, 5.762], [1.523, 3.654, 6.718], [1.989, 2.549, 13.613], [0.551, 2.17, 9.435], [4.124, 4.106, 10.328], [0.493, 5.216, 5.022], [7.037, 5.801, 12.734], [6.892, 3.44, 6.883], [2.4, 4.37, 18.746], [9.544, 8.254, 7.979], [1.056, 6.641, 5.648], [10.232, 6.132, 9.798], [9.634, 8.552, 10.544], [0.273, 0.999, 10.507], [3.296, 7.754, 7.627], [2.926, 1.389, 6.501], [8.011, 1.134, 6.762], [10.134, 9.957, 12.608], [3.266, 4.531, 11.675], [10.473, 7.84, 5.465], [5.292, 7.533, 5.73], [9.605, 1.288, 6.734], [10.063, 10.273, 6.352], [5.33, 0.361, 9.422], [0.107, 3.94, 6.014], [7.954, 8.522, 5.875], [10.096, 2.412, 5.626], [5.522, 6.405, 13.02], [2.06, 0.662, 19.92], [8.693, 9.52, 20.105], [1.992, 4.068, 23.161], [8.711, 0.567, 24.542], [6.969, 0.606, 20.434], [4.71, 7.572, 22.967], [3.465, 0.569, 24.552], [6.126, 2.318, 23.442], [2.45, 8.718, 18.511], [2.027, 7.887, 20.305], [1.747, 4.091, 20.637], [9.962, 4.071, 22.956], [0.66, 2.484, 21.323], [9.961, 0.57, 22.96], [4.761, 2.322, 24.918], [6.178, 9.474, 21.376], [4.71, 0.573, 22.964], [0.878, 5.819, 23.442], [10.351, 4.339, 19.556], [2.088, 6.115, 15.168], [8.688, 1.658, 20.863], [9.96, 7.57, 22.957], [1.991, 7.571, 23.162], [4.329, 10.386, 13.059], [10.009, 2.322, 24.916], [7.569, 9.32, 24.966], [7.568, 5.815, 24.971], [3.111, 0.129, 18.081], [6.126, 9.319, 23.444], [3.524, 6.631, 20.168], [6.223, 8.006, 19.257], [2.318, 2.319, 24.978], [9.299, 7.556, 20.858], [0.02, 0.596, 20.647], [2.081, 9.95, 16.417], [2.319, 9.32, 24.977], [0.562, 9.189, 21.311], [3.463, 7.569, 24.554], [7.24, 0.569, 23.151], [4.711, 4.076, 22.967], [1.99, 0.569, 23.164], [3.454, 9.152, 21.098], [0.878, 2.319, 23.446], [5.807, 2.088, 21.253], [5.324, 5.788, 16.369], [5.812, 5.843, 21.327], [10.01, 9.315, 24.917], [8.714, 7.565, 24.543], [8.987, 3.854, 20.948], [7.567, 2.316, 24.965], [3.777, 0.905, 21.029], [5.002, 7.722, 20.872], [0.877, 9.318, 23.445], [10.1, 5.788, 18.019], [7.241, 4.069, 23.152], [0.184, 7.195, 19.556], [2.96, 8.501, 14.72], [7.533, 0.448, 18.516], [7.237, 7.567, 23.158], [3.463, 4.069, 24.553], [10.009, 5.816, 24.914], [8.714, 4.066, 24.541], [1.308, 5.852, 21.399], [3.256, 4.255, 16.403], [4.76, 5.82, 24.928], [7.297, 3.765, 19.994], [2.317, 5.82, 24.973], [5.441, 4.131, 20.268], [5.958, 5.608, 18.596], [8.722, 5.793, 21.376], [4.762, 9.322, 24.923], [6.123, 5.817, 23.45], [6.652, 4.422, 15.716], [1.805, 4.756, 15.7], [3.714, 8.936, 10.966], [8.762, 5.371, 14.602], [5.234, 6.492, 14.599], [2.262, 7.882, 16.484], [1.507, 3.786, 14.565], [8.715, 2.945, 15.376], [0.633, 7.193, 16.997], [8.206, 4.284, 15.65], [4.507, 0.021, 16.413], [3.464, 2.992, 20.808], [8.804, 10.052, 18.5], [4.693, 3.521, 18.32], [10.083, 0.43, 18.69], [2.196, 0.157, 11.971], [2.691, 2.11, 17.61], [4.736, 0.483, 19.39], [6.735, 7.127, 16.933], [0.773, 4.574, 16.768], [3.737, 6.944, 17.046], [3.668, 10.235, 11.641], [8.887, 8.99, 17.509], [8.296, 6.717, 18.954], [3.257, 3.486, 17.845], [8.656, 4.952, 16.999], [3.504, 10.278, 14.91], [6.848, 6.876, 18.44]]}, "structure_after_r2SCAN": {"cell_angstrom": [10.5, 10.5, 30.0], "elements": "Si Si O O Si O Si O Si Si O O O O O O Si O O Si O O Si O O O O O Si O O O O Si O O Si Si O O Si O Si Si O O Si Si O O O O O O Si O O O O O O O Si O O Si O Si Si O O Si O O O Hf Hf O Hf Hf O Hf Hf O O O O O O Hf O O O O O O O O O Hf Hf O O O Hf Hf O O O Hf O O O O Hf O Hf O O Hf Hf O Hf Hf Hf Hf O O O O O Hf O Hf O O O O O Hf O O O Hf O P O O O Nb O O O P O O P O O O O O O O O P O O P O Nb P", "tags": "1010111100011110001000011011000000011001111000111010100111000110000100011122122211121221221112212221211211121222212111221211212111222211212111221111111111111111111111111111", "positions_angstrom": [[0.26, 5.025, 10.866], [3.743, 7.962, 6.062], [9.36, 7.436, 12.934], [6.683, 7.696, 7.957], [8.74, 5.924, 13.053], [1.363, 8.018, 9.272], [6.364, 8.448, 11.165], [2.693, 5.605, 9.036], [7.82, 4.75, 7.115], [2.595, 2.684, 7.392], [5.491, 1.182, 6.229], [0.711, 1.98, 13.033], [4.367, 5.518, 12.451], [2.831, 1.67, 14.609], [6.137, 9.653, 10.087], [7.615, 5.301, 8.634], [2.109, 6.927, 8.372], [10.08, 1.79, 8.228], [6.437, 7.017, 10.326], [6.416, 6.373, 8.842], [4.412, 10.348, 8.191], [3.906, 3.559, 7.711], [4.159, 0.345, 6.654], [7.658, 9.091, 11.94], [5.553, 7.904, 12.47], [9.396, 4.462, 6.952], [3.076, 3.177, 12.473], [4.319, 0.893, 10.646], [6.806, 7.455, 6.346], [1.114, 6.364, 7.24], [6.284, 1.548, 8.725], [2.072, 2.208, 8.828], [2.573, 7.153, 5.21], [4.028, 4.717, 8.832], [5.128, 5.672, 8.179], [0.193, 3.625, 10.063], [10.267, 7.745, 9.353], [6.64, 1.864, 7.16], [7.368, 5.939, 6.09], [1.799, 5.179, 11.46], [0.667, 0.666, 12.069], [9.666, 5.011, 12.073], [9.224, 8.798, 12.057], [9.496, 8.738, 6.418], [3.752, 9.564, 5.762], [1.523, 3.654, 6.718], [2.06, 2.662, 13.61], [0.558, 2.194, 9.431], [4.179, 4.141, 10.327], [0.493, 5.216, 5.022], [7.14, 5.817, 12.754], [6.892, 3.44, 6.883], [2.687, 4.673, 18.578], [9.544, 8.254, 7.979], [1.056, 6.641, 5.648], [10.253, 6.174, 9.819], [9.68, 8.626, 10.529], [0.332, 1.065, 10.559], [3.296, 7.754, 7.627], [2.926, 1.389, 6.501], [8.011, 1.134, 6.762], [10.166, 10.019, 12.621], [3.325, 4.57, 11.663], [10.473, 7.84, 5.465], [5.292, 7.533, 5.73], [9.605, 1.288, 6.734], [10.063, 10.273, 6.352], [5.329, 0.371, 9.412], [0.107, 3.94, 6.014], [7.954, 8.522, 5.875], [10.096, 2.412, 5.626], [5.611, 6.397, 13.042], [2.514, 1.006, 19.847], [9.128, 9.94, 19.979], [2.462, 4.446, 23.048], [9.181, 0.944, 24.43], [7.417, 0.996, 20.312], [5.18, 7.95, 22.854], [3.934, 0.947, 24.439], [6.595, 2.696, 23.329], [2.886, 8.967, 18.445], [2.464, 8.17, 20.247], [2.164, 4.451, 20.507], [10.432, 4.449, 22.844], [1.168, 2.826, 21.228], [10.431, 0.947, 22.848], [5.23, 2.7, 24.806], [6.65, 9.837, 21.266], [5.18, 0.95, 22.852], [1.348, 6.197, 23.33], [10.736, 4.697, 19.506], [2.296, 6.374, 15.048], [9.142, 2.06, 20.771], [10.429, 7.948, 22.845], [2.461, 7.948, 23.05], [4.463, 10.564, 13.004], [10.479, 2.699, 24.804], [8.039, 9.698, 24.854], [8.038, 6.192, 24.859], [3.515, 0.378, 17.987], [6.595, 9.697, 23.332], [3.992, 6.926, 20.093], [6.581, 8.448, 19.064], [2.788, 2.697, 24.865], [9.72, 7.968, 20.749], [0.476, 0.969, 20.531], [2.411, 10.198, 16.388], [2.789, 9.697, 24.864], [1.006, 9.553, 21.198], [3.933, 7.947, 24.441], [7.71, 0.946, 23.038], [5.18, 4.454, 22.854], [2.46, 0.947, 23.051], [3.899, 9.476, 20.991], [1.348, 2.696, 23.333], [6.246, 2.453, 21.159], [5.641, 5.889, 16.443], [6.29, 6.244, 21.241], [10.48, 9.693, 24.804], [9.184, 7.943, 24.431], [9.353, 4.249, 20.87], [8.037, 2.694, 24.853], [4.239, 1.287, 20.907], [5.449, 8.106, 20.743], [1.347, 9.696, 23.333], [10.434, 6.108, 17.941], [7.711, 4.447, 23.039], [0.598, 7.528, 19.491], [3.325, 8.714, 14.705], [8.004, 0.914, 18.404], [7.707, 7.944, 23.046], [3.933, 4.446, 24.44], [10.479, 6.194, 24.801], [9.183, 4.444, 24.429], [1.779, 6.218, 21.292], [3.442, 4.457, 16.191], [5.23, 6.197, 24.816], [7.676, 4.154, 19.909], [2.787, 6.197, 24.86], [5.83, 4.596, 20.152], [6.375, 6.021, 18.603], [9.142, 6.202, 21.261], [5.232, 9.699, 24.81], [6.593, 6.194, 23.337], [6.962, 4.513, 15.822], [2.001, 5.008, 15.551], [3.715, 8.978, 11.062], [8.968, 5.444, 14.591], [5.376, 6.424, 14.632], [2.617, 8.094, 16.43], [1.643, 4.02, 14.444], [9.099, 3.111, 15.62], [0.94, 7.508, 16.927], [8.513, 4.44, 15.744], [4.85, 0.277, 16.353], [3.943, 3.42, 20.603], [9.247, 10.486, 18.362], [5.028, 4.116, 18.015], [10.547, 0.828, 18.577], [2.245, 0.228, 12.076], [3.169, 2.388, 17.58], [5.185, 0.821, 19.295], [7.034, 7.387, 16.788], [1.008, 4.863, 16.666], [4.007, 7.064, 17.03], [3.699, 10.317, 11.65], [9.289, 9.429, 17.37], [8.68, 7.18, 18.814], [3.568, 3.828, 17.665], [8.935, 5.259, 17.025], [3.778, 10.526, 14.878], [7.228, 7.293, 18.297]]}, "notes_on_the_results": {"note": "This is one small cell. Its step scatters from cell to cell by 0.6 to 1.2 V, depending on the layer, so only the mean of many is a prediction. A state's shares are as the DFT code divides it among the atoms, and another division would give other shares. In 30 of the 114 cells in the mean, cutting 3 bonds or fewer would part the two films. The other 84 have a mean shift of −0.62 ± 0.10 V."}, "run_times": ["melt and quench of 2 cells with the learned potential PET-MAD, 64 runs (172 atoms): 2,128 to 6,033 s each on 4 vCPUs (AMD EPYC, Intel Xeon).", "r²SCAN relaxation, 127 runs (172 atoms): 105 to 955 s each on 16 vCPUs (AMD EPYC, Intel Xeon).", "HSE06 single point, 3 runs (172 atoms): 422 to 523 s each on 16 vCPUs (AMD EPYC, Intel Xeon)."]}